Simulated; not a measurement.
{"property": "XPS core-level shifts at a defect", "host": "hexagonal La₂O₃", "formula": "La2O3", "space_group": "P-3m1", "defect": "Cr on a site of La", "symbol": "Cr_La(+3)", "charge": 3, "series": ["Core-level shifts of the host's atoms around a guest on a site of La in hexagonal La₂O₃"], "method": "Every value is calculated by DFT, and not measured, in the plane-wave PAW program VASP 6.6.1. The cell has 120 sites, on a lattice from r²SCAN in our DFT code, with one mean-value k-point, a cutoff of 410 eV and the PAW files Cr_pv, La and O. The start is the lowest state of this charge in an earlier search of many sites, shapes and spins, in r²SCAN and HSE06. Its relaxation is in the meta-GGA r²SCAN, as a closed shell. That state's bonds, charges and core levels are used to choose at most three atoms, within 5.5 Å of the defect. On that structure, r²SCAN, the screened hybrid HSE06 and the GGA PBEsol give each one's binding energy as the difference of two total energies (ΔSCF), without and with a whole core hole. Its electron leaves the cell, the valence electrons relax, and the atoms and the other core electrons are held. The hole has no spin, and there is no spin–orbit coupling. Such an energy holds a constant of the PAW file, so only its shift is given, from a reference in the same supercell. Our own code aligns each cell with the perfect one by its far atoms' core levels, and takes out the potential of a charged defect's images, as Kumagai and Oba's point charges (Phys. Rev. B 89, 195205) in the crystal's calculated static permittivity. Bader charges are from critic2, with the smooth valence density summed in the whole density's basins, so they can differ from all-electron ones. The warm-ups start from neutral atoms' density, which in a charged cell draws a harmless warning from VASP's mixer (BRMIX).", "definitions": "A positive shift is to a higher binding energy. It's that between two peaks of one sample, with one Fermi level, in the limit of few defects. A defect that moves the Fermi level also moves all the peaks together, which isn't counted. A charged defect's own potential is counted, with no screening by free carriers or by a nearby defect of the other sign. The initial-state part is from the Kohn–Sham core level in the ground state, and the screening part is the rest, which is negative where the electrons screen the hole better than at the reference. The final state is the one that an SCF with a closed shell reached, and there are no satellites, widths or intensities. Few atoms lie beside a dilute defect, so a shift doesn't show that its peak could be seen. A small v is a vacancy.", "lab_check": "This method missed its lab check, whose mark was a mean miss of 25%. On 36 shifts of a host's atom with one or two known bonds changed, r²SCAN's mean miss was 0.63 eV, or 56% of the measured shifts' mean size (59% in HSE06 and 52% in PBEsol). Of the 34 that were measured at 0.3 eV or more, it gave 33 the right sign and 1 almost no shift, but it gave the smaller shift of Si–H in silicon the wrong sign. All are lines of O, C, Si, Ge or As, so no metal's line was checked, and none was measured at a lone defect in a bulk crystal. They are of the same bond at a surface, at an interface or in a film, where its strain, screening and charge differ. Our shift was too large in 13 of the 14 where our defect was charged (mostly O–H), and too small in 15 of the 22 where it was neutral. On 6 shifts between two forms of a guest, mostly in heavily doped or implanted samples, r²SCAN's mean miss was 2.55 eV (89%), with every sign right. Most of that miss is from two shifts in SiO₂ between forms of opposite charge, which it made about 2.5 times too large.", "known_error": "In our tests in r²SCAN, a cell about twice as large moved 35 shifts at 16 charged defects by a mean 0.02 eV (1.5% of their mean size) and at most 0.08, and 12 shifts at 6 neutral ones by a mean 0.04 eV (6%) and at most 0.15, at a deep defect in silicon. A cutoff of 600 eV with harder PAW files for the light elements moved 20 shifts by a mean 0.01 eV (0.7%). Like atoms' core levels in the perfect cells differ by up to 0.04 eV, and mostly by under 0.01, so a shift of under 0.1 eV means little. Searching 47 defects again, with three times the random moves, found a state that was over 0.1 eV lower at 5 of their 154 stable charges (3%), all in oxides.", "notes": ["Cr's own line isn't given, as this defect is the reference for Cr's other forms in this crystal."], "lines": [{"line": "O 1s", "atom": "O2", "which": "the O whose bonds the defect changes most, or one of several such, which is on or near a site of its own, 1.6 Å from the nearest part of the defect", "neighbours_in_r²SCAN": "1 Cr at 1.65 Å and 3 La at 2.76 to 3.23 Å", "Bader_charge_in_r²SCAN_e": -0.94, "against": "the line of O on the same kind of site in the perfect crystal", "note": "With the hole the lowest empty level lies only 0.15 eV in r²SCAN and 0.17 eV in PBEsol above the highest filled one, at this k-point. So some charge may have fallen towards that hole, or another final state may lie close by, and this shift is less sure.", "shift_eV": {"r²SCAN": 2.53, "HSE06": 2.87, "PBEsol": 2.3}, "shift_from_the_mean_line_of_all_its_sites_eV": {"r²SCAN": 2.66, "HSE06": 3.0, "PBEsol": 2.43}, "agreement_between_methods": "The three methods agree on the sign. They span 0.57 eV, or 22% of their mean size.", "parts_in_r²SCAN_eV": {"initial_state": 3.16, "screening": -0.63}, "alignment_and_images_included_in_r²SCAN_eV": 0.21, "reference_sites_in_r²SCAN": [{"share": 0.33, "neighbours": "6 La at 2.73 Å", "Bader_charge_e": -1.44, "shift_from_the_mean_eV": -0.26}, {"is_this_atom's": true, "share": 0.67, "neighbours": "4 La at 2.37 to 2.45 Å", "Bader_charge_e": -1.36, "shift_from_the_mean_eV": 0.13}]}], "structure_in_r²SCAN": {"shape": "One Cr lies 0.78 Å from a 7-fold site of La, with 4 O at 1.65 to 1.68 Å. Of the host's other atoms, these have drawn apart: La–O from 2.45 to 3.23 Å.", "largest_force_eV_per_Å": 0.03, "nearest_and_most_shifted_atoms": {"columns": "atom, x, y and z (Å from the defect's middle), Bader charge (e), and initial-state shift (eV; La 3d and O 1s) from its own site in the perfect crystal, or for one of the defect's own atoms from its reference", "rows": ["Cr1 0.000 0.000 0.000 +2.06 –", "O2 0.000 -1.576 0.479 -0.94 +3.16", "O3 -1.378 0.804 0.419 -0.94 +3.16", "O4 1.379 0.805 0.417 -0.94 +3.16", "O5 -0.001 -0.026 -1.680 -1.06 +3.13", "La6 2.053 1.183 -2.588 +2.08 +0.40", "La7 -2.058 1.182 -2.589 +2.08 +0.41", "O8 -0.001 2.661 2.328 -1.38 -0.02", "O9 2.314 -1.298 2.360 -1.38 +0.00", "O10 -2.318 -1.296 2.360 -1.38 +0.00", "La11 -0.001 -2.380 -2.653 +2.09 +0.45", "La12 2.052 -3.382 0.847 +2.11 +0.39", "La13 1.902 3.472 0.849 +2.11 +0.37", "La14 -2.056 -3.383 0.847 +2.11 +0.39", "La15 -1.907 3.473 0.849 +2.11 +0.38", "La16 3.964 -0.085 0.854 +2.11 +0.32", "O17 -0.001 2.213 -3.845 -1.43 +0.40"]}, "primitive_cell_Å": ["3.9352 0.0000 0.0000", "-1.9676 3.4080 0.0000", "0.0000 0.0000 6.1270"], "supercell_matrix": [[2, 4, 0], [2, -2, 0], [-1, -2, -2]], "nearest_image_Å": 13.6}, "run_times": ["r²SCAN relaxation in VASP, with core levels and a triplet's single point (120 atoms): 2,956 s on 16 vCPUs (AMD EPYC).", "r²SCAN relaxation of the perfect cell in VASP, with core levels (120 atoms): 1,021 s on 16 vCPUs (AMD EPYC).", "r²SCAN single point in VASP, and its Bader charges in critic2, 2 runs (120 atoms): 481 to 1,944 s each on 16 vCPUs (AMD EPYC).", "r²SCAN single points without a core hole and with each, in VASP, from a semilocal warm-up, 2 runs (120 atoms): 2,306 to 4,448 s each on 16 vCPUs (AMD EPYC, Intel Xeon).", "HSE06 single point without a core hole, in VASP, from a semilocal warm-up, 2 runs (120 atoms): 1,659 to 12,720 s each on 16 vCPUs (Intel Xeon).", "HSE06 single point with a core hole, in VASP, from a semilocal warm-up, 3 runs (120 atoms): 1,027 to 18,059 s each on 16 vCPUs (AMD EPYC, Intel Xeon).", "PBEsol single points without a core hole and with each, in VASP, from a semilocal warm-up, 2 runs (120 atoms): 384 to 1,007 s each on 16 vCPUs (AMD EPYC, Intel Xeon).", "PBEsol single point without a core hole, in VASP, from a semilocal warm-up (120 atoms): 292 s on 16 vCPUs (AMD EPYC)."]}